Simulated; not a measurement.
{"material": "amorphous CaO on Si", "family": "amorphous insulators on silicon, germanium and other cubic channels", "design": {"channel": "Si", "host": "Ca", "guest": null, "share": 0.2, "nitrogen": 0}, "what": "band alignment of amorphous CaO and Si(001), as the mean of 10 stacks", "method": "A stack is periodic, with two abrupt interfaces on Si(001), and has no native oxide, interlayer or hydrogen. No fixed charge is added. The insulator has just enough extra anions to take the electrons of the faces' cut bonds. The insulator was melted and quenched between the faces by the learned potential PET-MAD, with every mass set to 25 u, under restraints that keep the channel whole, its back bonds free of anions, the anions apart and the film unpolarised. Then r²SCAN relaxed it for up to about eight steps at one k-point, with the channel's inner planes held, and lined up the two sides by the potentials at their atoms. The insulator's edges are medians over 4 cells of the glass alone, which PET-MAD quenched and r²SCAN relaxed. They are from PBE0 with 1/ε∞ of exact exchange, in one snapshot of PET-MAD's zero-point and 300 K vibrations. The channel's edges are HSE06's at r²SCAN's lattice, with the valence edge raised as spin–orbit coupling raises r²SCAN's. The code is our DFT code, but for the channel's lattice and spin–orbit shift and the glass's ε∞, which are VASP's. VASP is version 6.6.1, in our patched build r9 for the channel, and our patched build r10 for the permittivity. Stacks and cells of the glass are tested by their structures, with limits of our own, and those that fail are left out of the means. A stack fails if no chain of bonds leads through its insulator, if it holds a molecule of N₂, or if it partly crystallised. A cell of the glass fails for either of the last two reasons, and also counts as partly crystallised if neighbouring cations' bond-order vectors q₆ overlap by over 0.5 on average. One with a bond between two anions is also run in r²SCAN on 2×2×2 k-points, and fails unless it has a gap of at least 0.5 eV there. Any that fail several tests are counted under only one. The method's own check against measurements was made without these tests. PET-MAD gives forces in two ways, as the gradient of its energy and by a quicker direct prediction, which needn't agree with it. The glass alone was quenched with the gradient. The stacks, and the glasses in the method's own check against measurements, were quenched with the direct forces. On average, the middles of the stacks' films are 83% as dense as the glass. The optical permittivity is from r²SCAN in VASP.", "check_against_measurements": {"summary": "This method failed its check, against internal photoemission from one group on 12 channels and photoemission from seven groups on silicon. Between channels, a change in the insulator's conduction edge over the channel's valence edge was 0.68 eV off (root mean square), where 0.5 was allowed and predicting no change gives 0.70. A change of insulator was 0.69 eV off for electrons, against 0.64, and 0.87 for holes, against 0.92. Without silica, both were about twice as far off as predicting no change. Against internal photoemission, the conduction edges of insulators other than silica lay 0.5 eV too low on silicon, on average, and 0.5 eV too high on germanium. Barriers for holes were 0.7 eV too high on average, and Al₂O₃'s and HfO₂'s on silicon 0.9 to 2.3 eV too high. Nine of the alloy channels weren't compared, SiGe among them. The channel's gap, which the barrier for electrons subtracts, is unchecked, as are the density, the permittivity and the bonds.", "properties": {}}, "caveats": ["The potential feels no long-range field, and it sets where the ions near the interface end up, and so the interface's dipole. Melting eight pairs again in r²SCAN moved their mean barriers by up to 0.7 eV, and the standard errors leave that out.", "A stack has a gap if r²SCAN gives it over 0.3 eV at its one k-point. The others are averaged in, and the mean is unsound if they are the majority.", "By our own rule, a cell is partly crystallised if its cations' strongest Bragg peak is over half a perfect crystal's. Glassy ones have 0.15 to 0.4 of it, and some lie between.", "The hybrid's gaps of these glasses can miss those of real films by about 2 eV either way. Silica's is 9.9 eV against a measured 8.9 (Afanas'ev and Stesmans, 2000)."], "percent_of_stacks_with_a_gap": 90.0, "channel_gap_ev": 1.117, "values": {"electron_barrier_ev": 1.379, "hole_barrier_ev": 2.495, "insulator_gap_ev": 4.99, "density_g_cm3": 2.974, "optical_permittivity": 3.377}, "standard_errors_of_sampling": {"electron_barrier_ev": 0.12, "hole_barrier_ev": 0.108, "insulator_gap_ev": 0.072, "density_g_cm3": 0.023, "optical_permittivity": 0.011}, "standard_deviation_between_stacks_ev": 0.335, "with_the_glass_edges_from": {"r2scan": {"electron_barrier_ev": 0.832, "hole_barrier_ev": 1.292}, "hse06": {"electron_barrier_ev": 1.048, "hole_barrier_ev": 2.004}, "dielectric_dependent_pbe0_at_rest": {"electron_barrier_ev": 1.497, "hole_barrier_ev": 2.683}}, "tests_of_the_structures": {"stacks": {"calculated": 10, "passed": 10}, "cells_of_the_glass": {"calculated": 6, "passed": 4, "partly_crystallised": 2}}, "definitions": "The barrier for holes is the channel's valence edge less the insulator's, and that for electrons is the insulator's conduction edge less the channel's. By our own rule, the glass's valence edge passes over one filled level for every 20 anions, which in oxides usually puts it 0.2 to 0.7 eV under the highest, and with nitrogen can put it further. Its conduction edge passes over up to as many empty levels that are spread over fewer than ten atoms.", "run_times": ["r²SCAN and HSE06 on the channel's crystal in our DFT code (8 atoms): 26 s on 16 vCPUs (Intel Xeon).", "melt and quench of the insulator on the channel with PET-MAD, 10 runs (228 atoms): 492 to 1,192 s each on 16 vCPUs (AMD EPYC, Intel Xeon).", "r²SCAN relaxation of the stack in our DFT code, 10 runs (228 atoms): 151 to 983 s each on 16 vCPUs (AMD EPYC, Intel Xeon).", "melt, quench and vibrations of the glass with PET-MAD, on its energy's gradient, 6 runs (112 atoms): 2,857 to 2,943 s each on 4 vCPUs (AMD EPYC).", "r²SCAN relaxation of the glass in our DFT code, 6 runs (112 atoms): 102 to 581 s each on 16 vCPUs (AMD EPYC, Intel Xeon).", "levels of the glass in our DFT code, once with HSE06 and twice with dielectric-dependent PBE0, 6 runs (112 atoms): 280 to 497 s each on 16 vCPUs (AMD EPYC)."]}